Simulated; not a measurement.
{"formula": "CeHf3O8", "space_group": "P1", "property": "large polarons", "method": {"name": "r²SCAN, by Fröhlich's model and Feynman's solution of it, from the band masses, the Born charges and the vibrations at Γ", "program": "dft", "known_error": "In our tests on six simple semiconductors and halides, the electrons' coupling lay within 20% of the value that follows from measurements in five (listed by Devreese, arXiv:cond-mat/0004497) and was half of it in CuCl (whose measured phonon we took from memory), and holes, edges of d or f bands and compounds of Pb, Bi or Po weren't tested."}, "notes": ["Spin–orbit coupling is left out. Where an edge is made of the levels of Hf, other than s levels, it can change that carrier's mass severalfold, and the other values change with the mass.", "A semilocal functional puts the empty 4f levels of Ce too low, which tends to make the screening too strong. An electron in those levels may really stay on one atom, which the model leaves out.", "Masses are in electron masses, at the polar phonons' energy from each band edge, and α is the Fröhlich coupling. The model leaves out short-range forces, which can trap a carrier whatever its α.", "Here k is in the reciprocal vectors of the cell that is given.", "The remaining notes are on the crystal's structure and ground state.", "The gap in r²SCAN is typically 20 to 30% too narrow, by our tests.", "With spin–orbit coupling a gap in r²SCAN is usually too narrow, so it needn't be nearer the real one than the gap without."], "structure": {"cell": {"a": 5.154, "b": 5.175, "c": 5.311, "alpha": 91.42, "beta": 90.39, "gamma": 91.58}, "sites": [["Ce", "1a", 0, 0, 0], ["Hf", "1a", 0.0246, 0.5139, 0.4563], ["Hf", "1a", 0.4815, 0.5132, 0.9538], ["Hf", "1a", 0.4838, 0.0194, 0.513], ["O", "1a", 0.2192, 0.2694, 0.705], ["O", "1a", 0.244, 0.7559, 0.74], ["O", "1a", 0.2951, 0.7592, 0.2535], ["O", "1a", 0.2996, 0.2706, 0.2233], ["O", "1a", 0.6626, 0.1782, 0.8456], ["O", "1a", 0.7218, 0.6904, 0.6495], ["O", "1a", 0.8116, 0.6293, 0.1434], ["O", "1a", 0.8166, 0.1615, 0.365]], "relaxed_in": "r²SCAN", "starting_structure": "an ordered model of a disordered alloy, made by putting other elements into a structure from the Materials Project or the Crystallography Open Database and relaxing it with the learned potential PET-OMat"}, "values": {"electron_frohlich_coupling": null, "electron_polaron_binding_meV": null, "electron_polaron_mass_m_e": null, "hole_frohlich_coupling": 3.75, "hole_polaron_binding_meV": 269, "hole_polaron_mass_m_e": null, "mean_longitudinal_polar_phonon_meV": 68}, "ground_state": {"method": "r²SCAN", "program": "dft", "energy_above_hull_meV_per_atom": 56, "magnetic_order": "none"}, "notes_on_the_results": {"notes": ["ε∞ is 5.36 and ε₀ is 28.1, and 1/ε∞ − 1/ε₀, as a mean over directions, is 0.151. The longitudinal polar modes that screen most lie between 43 and 90 meV.", "Electrons, at the zone-boundary point k = (0.5, −0.5, 0.5): by our interpolation, one of their bands is flat, or curves the other way, in some direction, so no mass is given, and the model isn't applied.", "Holes, at Γ: the conductivity mass is 2.9, and α uses ⟨√m⟩² = 2.9. Summed over the polar modes, α is 3.75, and with a mean phonon of 68 meV the length √(ħ/2mω) is 4.4 Å. The polaron is bound by 269 meV, and its mass is 8.4. With the band's anisotropy, the coupling adds to the polaron's mass, to first order, as α = 4.73 would in a round band. By direction and band, the masses run from about 1.1 to 10 or more, so one mass stands for them only roughly. So heavy a carrier, with so short a length, may really be a small polaron, which this model doesn't describe. The band is no ellipsoid, and by a rough estimate its warping could change the polaron's mass by over a fifth. So the polaron's mass counts as no value.", "Each band within 0.12 eV of an edge is calculated out to 0.4 Å⁻¹ from it, and interpolated smoothly between the calculated directions. The conductivity mass is from the carriers' mean squared speed in those bands, by Boltzmann's weights. Their kT is set to two fifths of the phonons' energy, so that a parabolic band's current would be carried at that energy.", "For the coupling and the range of masses, a band is taken as a parabola in each direction, which understates α and the polaron's mass where it flattens further out. Where it doesn't reach the phonons' energy, the parabola is fitted where it comes nearest to that, and is rough. In the coupling, a split-off band counts by its Boltzmann factor at 300 K, or is left out if it's over 0.04 eV away and flat in some direction. A polaron's mass is the conductivity mass times the factor that Feynman's whole solution gives for the ellipsoid that best fits its band."]}, "run_times": {"this_property": ["r²SCAN DFPT Γ-point phonons, permittivity and Born charges with their ground state (12 atoms, 108 k-points, 144-point k-mesh for the field's response in a reduced basis): 17 min on 16 vCPUs (AMD EPYC).", "r²SCAN single point with band energies, 2 runs (12 atoms, 72 k-points, bands at 189 k-points): 16 to 19 s each on 16 vCPUs (AMD EPYC).", "r²SCAN single point with band energies, 2 runs (12 atoms, 72 k-points, bands at 15 k-points): 20 to 23 s each on 4 vCPUs (AMD EPYC).", "Together these used 4.7 vCPU-hours."]}}